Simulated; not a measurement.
{"formula": "Mg5Ag5Zn2", "space_group": "R-3m", "property": "Bader charges", "method": {"name": "r²SCAN, with Bader's analysis of the density", "program": "our DFT code", "known_error": "In our tests on over 100 crystals, our DFT code's and VASP's mean charges of an element differed by 0.01 e in the median, and by about 0.3 e at most, in perchlorates, where our DFT code's match a calculation with all the electrons."}, "notes": ["Sites are numbered by element in the order of the structure's list, and are given only where an element's atoms differ by 0.05 e or more.", "A Bader charge is not an oxidation state: in a salt it's usually smaller, and in an alloy it also counts how the atoms share the space.", "Our own script averages the atoms' charges, and gives any maximum of the density on a bond between two like atoms of a non-metal or metalloid to those atoms.", "Electrons between the atoms, as in an electride, count as an atom's unless the density has a maximum there."], "structure": {"cell": {"a": 4.582, "c": 35.85}, "sites": [["Mg", "3a", 0, 0, 0], ["Mg", "6c", 0, 0, 0.1925], ["Mg", "6c", 0, 0, 0.2761], ["Ag", "3b", 0, 0, 0.5], ["Ag", "6c", 0, 0, 0.1083], ["Ag", "6c", 0, 0, 0.3545], ["Zn", "6c", 0, 0, 0.4272]], "relaxed_in": "r²SCAN", "starting_structure": "a calculated one from the Alexandria database"}, "values": {"mean_charges_e": {"Mg": 1.53, "Ag": -1.36, "Zn": -0.44}, "charges_of_unlike_sites_e": {"Ag1": -1.39, "Ag2": -1.14, "Ag3": -1.55}, "mean_basin_volumes_Å3": {"Mg": 6.8, "Ag": 28.8, "Zn": 19.8}}, "ground_state": {"method": "r²SCAN", "program": "our DFT code", "energy_above_hull_meV_per_atom": 59, "magnetic_order": "none"}, "run_times": {"this_property": ["Our DFT code, r²SCAN single point with Bader charges (12 atoms, 512 k-points): 33 s on 4 vCPUs (AMD EPYC)."]}}